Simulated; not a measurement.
{"property": "how strain changes a hop's barrier", "host": "fcc Au", "formula": "Au", "defect": "Ag on a site of Au paired with a vacancy of Au", "symbol": "Ag_Au–v_Au", "method": "Plane-wave PAW DFT, in a supercell of 108 sites with 4×4×4 k-points, Methfessel–Paxton smearing of 0.2 eV and the defect's own symmetry, at 0 K and without vibrations, dispersion or spin–orbit coupling. The starts are the lowest form and the highest saddle of the lowest path for long-range travel that a search with elastic bands had found in r²SCAN, without strain and with an older build. That path keeps the vacancy within 4.2 Å of the guest. PBEsol relaxed the atoms to 0.005 eV/Å without strain, and to 0.01 at each strain of the series. The saddle, to twice those forces, came from a minimum-mode search on 2×2×2 k-points that tested its curvature and order once but not its ends, and was mostly followed by relaxations across that mode and our own Newton steps along it. r²SCAN and RPBE each moved the atoms again, without strain. Each method has its own lattice and elastic constants, and its cutoff's middle is 390 eV in PBEsol, 450 eV in r²SCAN and 390 eV in RPBE. Each relaxed cell was searched for lower electronic states of that symmetry. A strained one starts from the unstrained structure and magnetic order, so another form may come lower under strain. Dipoles come from the stress less the perfect supercell's, averaged over the defect's own symmetry.", "known_error": "This kind missed its check against measurements. The main methods missed five measured migration volumes, all small and four of them in metals, by 93% of their mean size on average, and one in its sign. PBEsol came within 15% on average of ten activation volumes of diffusion in Cu, Ag, Au and Al, but those are mostly the vacancy's formation. Five interstitials' anisotropies at rest in bcc metals came within 4% on average, though four were measured only as one range. No compound or saddle's anisotropy was checked. The k-mesh suits the barrier and the migration volume, in which its error mostly cancels, but is coarse for each state's own relaxation volume and dipole. ", "definitions": "Strain and stress are positive in tension. The conventional cell's a lies along x and its b in the plane of x and y, and tensors are listed as xx, yy, zz, yz, xz and xy. The elastic dipole is minus the formation energy's slope in the strain, with the atoms' chemical potentials fixed. The relaxation volume is that energy's slope in the pressure, where 1 Å³ is 6.24 meV/GPa. It's the crystal's change of volume at a fixed number of sites. An atom's listed neighbours are only its nearest, and may leave out bonds that are over about a tenth longer. So these volumes and the series leave out the new site that a vacancy's atom may take elsewhere, which its formation volume and enthalpy would include. The barrier is the saddle's energy over the lowest form's, which needn't lie beside it, and leaves out the defect's formation. The migration dipole is the saddle's less the mean over the lowest form's orientations, and a positive migration volume means that pressure raises the barrier. Under biaxial strain the crystal is a film on the named plane with a free face, and under uniaxial stress a bar along the named direction with free sides, both by linear elasticity. Slopes are for the printed orientation under each equivalent plane or direction. The series takes at each sign the one that lowers the energy most, as if the defect could turn, and does so for the form and the saddle separately, so it gives the easiest copy of this hop, which needn't be enough for long-range travel. The barrier's slopes hold only while a strain splits the lowest form's orientations by less than kT.", "notes": ["Another saddle on the path lay within 0.15 eV of this one, and could become the highest under strain.", "Another form lay within 0.15 eV of the lowest, and could fall below it under strain."], "host_crystal": {"space_group": "Fm-3m", "a_b_c_Å": {"PBEsol": [4.083, 4.083, 4.083], "r²SCAN": [4.124, 4.124, 4.124], "RPBE": [4.198, 4.198, 4.198]}, "volume_per_atom_Å3": {"PBEsol": 17.01, "r²SCAN": 17.54, "RPBE": 18.5}, "bulk_modulus_GPa": {"PBEsol": 175, "r²SCAN": 154, "RPBE": 121}, "elastic_constants_in_PBEsol_GPa": {"C11": 193, "C12": 166, "C44": 34}}, "lowest_form": {"structure_in_PBEsol": {"point_group_within_0.04_Å": "4mm", "in_words": "One Ag has 12 Au at 2.87 to 2.89 Å, and lies on a site of Au, which in the perfect crystal has 12 neighbours at a mean 2.89 Å. A site of Au, which in the perfect crystal has 12 neighbours at a mean 2.89 Å, is empty, with 12 Au at 2.83 Å from its middle.", "nearest_atoms_Å": ["Ag 2.04 0.00 0.00", "Au -2.04 2.00 2.00", "Au -2.04 -2.00 2.00", "Au -2.04 2.00 -2.00", "Au -2.04 -2.00 -2.00", "Au -0.03 1.99 0.00", "Au -0.03 0.00 1.99", "Au -4.04 2.00 0.00", "Au -4.04 0.00 2.00", "Au -0.03 -1.99 0.00", "Au -0.03 0.00 -1.99", "Au -4.04 -2.00 0.00", "Au -4.04 0.00 -2.00", "Au 2.03 2.03 2.03", "Au 2.03 -2.03 2.03", "Au 2.03 2.03 -2.03", "Au 2.03 -2.03 -2.03", "Au 4.08 2.03 0.00", "Au 4.08 0.00 2.03", "Au 4.08 -2.03 0.00"]}, "Bader_charges_and_volumes_in_PBEsol": "Ag +0.25 e and 14.8 Å³", "elastic_dipole_eV": {"PBEsol": [-7.8, -7.9, -7.9, 0.0, 0.0, 0.0], "r²SCAN": [-7.8, -7.9, -7.9, 0.0, 0.0, 0.0], "RPBE": [-5.9, -5.9, -5.9, 0.0, 0.0, 0.0]}, "relaxation_volume_Å3": {"PBEsol": -7.2, "r²SCAN": -8.2, "RPBE": -7.8}}, "saddle": {"structure_in_PBEsol": {"point_group_within_0.04_Å": "mmm", "in_words": "One Ag lies between the sites, with 4 Au at 2.66 Å. A site of Au, which in the perfect crystal has 12 neighbours at a mean 2.89 Å, is empty, with 7 Au at 2.74 to 2.83 Å and 4 Au at 3.02 Å from its middle. A second has the same distances.", "nearest_atoms_Å": ["Ag 0.00 0.00 0.00", "Au 1.05 -1.05 2.20", "Au -1.05 1.05 2.20", "Au 1.05 -1.05 -2.20", "Au -1.05 1.05 -2.20", "Au -2.93 0.94 0.00", "Au -0.94 2.93 0.00", "Au 2.93 -0.94 0.00", "Au 0.94 -2.93 0.00", "Au 3.00 3.00 0.00", "Au -3.00 -3.00 0.00", "Au -3.01 -1.01 2.02", "Au 1.01 3.01 2.02", "Au 3.01 1.01 2.02", "Au -1.01 -3.01 2.02", "Au -3.01 -1.01 -2.02", "Au 1.01 3.01 -2.02", "Au 3.01 1.01 -2.02", "Au -1.01 -3.01 -2.02"]}, "Bader_charges_and_volumes_in_PBEsol": "Ag +0.26 e and 17.8 Å³"}, "hop": {"largest_moves_between_its_ends": "Ag by (1.9, 1.9, 0.0) Å", "barrier_eV": {"PBEsol": 0.65, "r²SCAN": 0.54, "RPBE": 0.48}, "migration_dipole_eV": {"PBEsol": [1.4, 1.4, 6.7, 0.0, 0.0, -0.7], "r²SCAN": [1.3, 1.3, 5.9, 0.0, 0.0, -0.7], "RPBE": [1.2, 1.2, 5.2, 0.0, 0.0, -0.7]}, "migration_volume_Å3": {"PBEsol": 2.9, "r²SCAN": 2.9, "RPBE": 3.4}, "slopes_of_the_barrier": {"meV_per_%_of_biaxial_strain": {"(1 1 1), (1 1 -1)": {"PBEsol": -31, "r²SCAN": -27, "RPBE": -26}, "(1 -1 -1), (1 -1 1)": {"PBEsol": -8, "r²SCAN": -4, "RPBE": -4}}, "meV_per_%_of_strain_under_uniaxial_stress": {"[1 0 0], [0 1 0]": {"PBEsol": 23, "r²SCAN": 21, "RPBE": 18}, "[0 0 1]": {"PBEsol": -54, "r²SCAN": -47, "RPBE": -41}}}, "classical_rates_with_an_assumed_prefactor_of_1e13_per_s": {"at_400_°C": {"log10_of_hops_per_s": {"PBEsol": 8.1, "r²SCAN": 9.0, "RPBE": 9.4}, "factor_at_1_GPa_of_pressure": {"PBEsol": 0.73, "r²SCAN": 0.73, "RPBE": 0.7}, "range_of_the_methods_in_decades": 1.2}}}, "agreement_of_the_methods": "Each of the defect's volumes and slopes has 3 methods. Of the 7 that aren't close to zero, they agree on every sign, and their range is a median 19% of the largest size.", "series_in_PBEsol": {"hydrostatic_pressure": {"volume_change_%": [-1.5, 0.0, 1.5], "pressure_GPa": [2.75, 0.0, -2.5], "lowest_form": {"mean_distance_from_Ag_to_its_12_nearest_Au_Å": [2.861, 2.876, 2.891], "mean_distance_from_an_empty_site_of_Au_to_its_neighbours_Å": [2.811, 2.827, 2.843]}, "saddle": {"mean_distance_from_Ag_to_its_4_nearest_Au_Å": [2.643, 2.659, 2.674], "mean_distance_from_an_empty_site_of_Au_to_its_neighbours_less_any_that_has_left_its_site_Å": [2.866, 2.883, 2.9]}, "barrier_eV": [0.697, 0.648, 0.602]}, "biaxial_strain_on_(1 1 1)_unless_another_is_named": {"strain_%": [-2.0, -1.0, 0.0, 1.0, 2.0], "stress_GPa": [-4.1, -1.83, 0.0, 1.45, 2.59], "volume_change_per_unit_strain": 0.62, "lowest_form": {"mean_distance_from_Ag_to_its_12_nearest_Au_Å": [2.863, 2.87, 2.876, 2.882, 2.889], "mean_distance_from_an_empty_site_of_Au_to_its_neighbours_Å": [2.812, 2.82, 2.827, 2.834, 2.84]}, "saddle": {"plane": ["(1 -1 -1)", "(1 -1 -1)", null, "(1 1 1)", "(1 1 1)"], "mean_distance_from_Ag_to_its_4_nearest_Au_Å": [2.65, 2.654, 2.659, 2.667, 2.676], "mean_distance_from_an_empty_site_of_Au_to_its_neighbours_less_any_that_has_left_its_site_Å": [2.871, 2.877, 2.883, 2.891, 2.901]}, "barrier_eV": [0.679, 0.661, 0.648, 0.617, 0.58]}, "uniaxial_stress_along_[1 0 0]_unless_another_is_named": {"strain_%": [-1.0, 0.0, 1.0], "stress_GPa": [-0.35, 0.0, 0.42], "volume_change_per_unit_strain": 0.07, "lowest_form": {"direction": ["[0 1 0]", null, "[1 0 0]"], "mean_distance_from_Ag_to_its_12_nearest_Au_Å": [2.876, 2.876, 2.878], "mean_distance_from_an_empty_site_of_Au_to_its_neighbours_Å": [2.826, 2.827, 2.828]}, "saddle": {"direction": ["[1 0 0]", null, "[0 0 1]"], "mean_distance_from_Ag_to_its_4_nearest_Au_Å": [2.66, 2.659, 2.665], "mean_distance_from_an_empty_site_of_Au_to_its_neighbours_less_any_that_has_left_its_site_Å": [2.881, 2.883, 2.883]}, "barrier_eV": [0.627, 0.648, 0.597]}}, "run_times": ["PBEsol relaxation and search for lower states of the perfect supercell, in the DFT code (108 atoms): 73 s on 32 vCPUs (AMD EPYC).", "PBEsol relaxation and search for lower states, in the DFT code (107 atoms): 192 s on 32 vCPUs (AMD EPYC).", "PBEsol relaxations and searches for lower states under strain of the perfect supercell, in the DFT code, 6 runs (108 atoms): 198 to 465 s each on 32 vCPUs (AMD EPYC).", "PBEsol relaxations and searches for lower states under strain, in the DFT code, 3 runs (107 atoms): 369 to 5,028 s each on 32 vCPUs (Intel Xeon).", "PBEsol saddle search, in the DFT code (107 atoms): 839 s on 32 vCPUs (AMD EPYC).", "PBEsol saddle search and search for lower states, in the DFT code (107 atoms): 184 s on 32 vCPUs (AMD EPYC).", "PBEsol saddle searches and searches for lower states under strain, in the DFT code, 3 runs (107 atoms): 333 to 1,260 s each on 32 vCPUs (AMD EPYC, Intel Xeon).", "r²SCAN relaxation and search for lower states of the perfect supercell, in the DFT code (108 atoms): 88 s on 32 vCPUs (AMD EPYC).", "r²SCAN relaxation and search for lower states, in the DFT code (107 atoms): 766 s on 32 vCPUs (Intel Xeon).", "r²SCAN saddle search and search for lower states, in the DFT code (107 atoms): 370 s on 32 vCPUs (AMD EPYC).", "RPBE relaxation and search for lower states of the perfect supercell, in the DFT code (108 atoms): 39 s on 32 vCPUs (AMD EPYC).", "RPBE relaxation and search for lower states, in the DFT code (107 atoms): 111 s on 32 vCPUs (AMD EPYC).", "RPBE saddle search and search for lower states, in the DFT code (107 atoms): 346 s on 32 vCPUs (Intel Xeon)."]}